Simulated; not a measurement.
{"formula": "CsYZnSe3", "space_group": "Cmcm", "property": "Seebeck coefficient against doping and temperature", "of": {"carriers": "holes"}, "method": {"name": "Boltzmann equation at a constant relaxation time, on HSE06's bands with spin–orbit coupling, as our own script fitted them to its levels and r²SCAN's", "program": "The DFT code and BoltzTraP2 26.3.1", "known_error": "In our only tests with gaps over 1 eV in r²SCAN, on three oxides and TiCoSb, whose gaps reach 2.2 eV, it fell short of all 14 measured coefficients, typically by a third. Our checks add no k-points between the lines that a note describes, so a value can occasionally be off by several times what they show, above all where many bands cross near an edge, as in a supercell."}, "notes": ["Each mass is that of one parabolic band with as many holes and the same conductivity or Seebeck coefficient.", "The values without an axis are for grains of all orientations side by side.", "While one sign of carrier conducts, the coefficient depends on how the relaxation time changes with energy, and not on its length. The second set of values has scattering in proportion to the density of states, which in doped crystals missed measurements by more, nearly always falling short, and sometimes had the wrong sign.", "The highest power factor is sought among the dopings of 10¹⁷ to 10²¹ per cm³ that give the coefficient the carriers' own sign, and leave the Fermi level within 0.5 eV of the gap.", "Doping only moves the Fermi level in the static crystal's bands, which is crude at 10²¹ per cm³. Phonon drag and polarons are left out, and whether the crystal can be so doped or so heated isn't calculated.", "The remaining notes are on the crystal's structure and ground state.", "The gap in r²SCAN+rVV10 is typically 20 to 30% too narrow, by our tests."], "values": {"net_doping_per_cm3": [1e+18, 1e+19, 1e+20, 1e+21], "seebeck_coefficient_microvolt_per_K": {"300 K": [474, 282, 124, 32], "600 K": [588, 391, 207, 68], "900 K": [654, 456, 264, 107]}, "seebeck_coefficient_with_scattering_by_density_of_states_microvolt_per_K": {"300 K": [400, 208, 58, -4], "600 K": [505, 309, 128, 7], "900 K": [570, 373, 183, 33]}, "seebeck_coefficient_by_axis_microvolt_per_K": {"a": {"300 K": [476, 283, 123, 34], "600 K": [587, 390, 206, 72], "900 K": [655, 457, 266, 113]}, "b": {"300 K": [462, 270, 113, 50], "600 K": [591, 395, 216, 85], "900 K": [666, 468, 278, 116]}, "c": {"300 K": [475, 284, 131, 19], "600 K": [591, 394, 208, 46], "900 K": [646, 448, 254, 79]}}, "conductivity_over_relaxation_time_1e18_per_ohm_m_s": {"300 K": [0.042, 0.41, 3.5, 20], "600 K": [0.031, 0.31, 2.8, 17], "900 K": [0.024, 0.24, 2.2, 15]}, "conductivity_over_relaxation_time_by_axis_1e18_per_ohm_m_s": {"a": {"300 K": [0.093, 0.9, 7.6, 41], "600 K": [0.068, 0.67, 6.1, 38], "900 K": [0.052, 0.52, 4.9, 34]}, "b": {"300 K": [0.009, 0.086, 0.66, 4.8], "600 K": [0.0062, 0.061, 0.55, 4.2], "900 K": [0.005, 0.049, 0.47, 3.7]}, "c": {"300 K": [0.026, 0.25, 2.1, 13], "600 K": [0.02, 0.19, 1.8, 11], "900 K": [0.015, 0.15, 1.4, 8.8]}}, "fermi_level_below_the_valence_band_top_eV": {"300 K": [-0.08, -0.01, 0.07, 0.26], "600 K": [-0.22, -0.1, 0.03, 0.24], "900 K": [-0.4, -0.22, -0.04, 0.21]}, "conductivity_mass_in_electron_masses": {"300 K": [0.66, 0.68, 0.81, 1.4], "600 K": [0.9, 0.91, 1.0, 1.6], "900 K": [1.2, 1.2, 1.3, 1.8]}, "seebeck_mass_in_electron_masses": {"300 K": [0.86, 0.88, 1.0, 1.1], "600 K": [1.0, 1.0, 1.1, 1.2], "900 K": [1.2, 1.2, 1.2, 1.3]}, "highest_power_factor_over_relaxation_time_1e10_W_per_m_K2_s": {"300 K": 5.3, "600 K": 13, "900 K": 20}, "doping_at_that_power_factor_per_cm3": {"300 K": 1e+20, "600 K": 2e+20, "900 K": 4e+20}, "seebeck_coefficient_at_that_power_factor_microvolt_per_K": {"300 K": 122, "600 K": 152, "900 K": 162}, "gap_of_these_bands_eV": 2.95}, "structure": {"cell": {"a": 4.129, "b": 15.784, "c": 10.908}, "sites": [["Cs", "4c", 0, 0.2589, 0.25], ["Y", "4a", 0, 0, 0], ["Zn", "4c", 0, 0.5409, 0.25], ["Se", "4c", 0, 0.946, 0.25], ["Se", "8f", 0, 0.3807, 0.5587]], "relaxed_in": "r²SCAN+rVV10", "starting_structure": "a measured one from the Crystallography Open Database"}, "ground_state": {"method": "r²SCAN+rVV10", "program": "dft", "energy_above_hull_meV_per_atom": 0, "magnetic_order": "none"}, "notes_on_the_results": {"notes": ["The bands are r²SCAN's, corrected by a fit to HSE06's own levels at 36 k-points. Near the edges the fit misses a point that is left out of it by about 2 meV, on average.", "The bands have a gap of 2.95 eV, against a gap of 2.50 eV in r²SCAN with spin–orbit coupling.", "Within 0.3 eV of their top, the valence bands have maxima at Γ (one valley) and at Γ (one valley, 0.15 eV lower).", "The sums count the calculated bands' states within 1.2 eV of the band edges, with BoltzTraP2's limit on the Fermi function's argument (fd._FD_XMAX) set to 60. For the second set, our script finds the mean squared velocity at each energy in bins of 0.005 meV, on up to eight randomly shifted k-meshes.", "BoltzTraP2 interpolated the bands from 242 k-points that symmetry leaves distinct, and misses further points near the edges by about 1 meV. The crystal's lattice planes lie up to 10.9 Å apart, so each k-point near a band edge was put on a line of 12 across the zone, at right angles to those planes. As a check, the sums were repeated with lines of half as many, and with a Fourier series that is smoother from one line to the next, each time with other random shifts. That changes the given tables of Seebeck coefficients and conductivities by 5% or less, with a coefficient's size taken as at least 86 μV/K and at most 500."]}, "run_times": {"this_property": ["r²SCAN single point, 2 runs (12 atoms): 7 s (48 k-points) and 11 s (120 k-points) on 4 vCPUs (AMD EPYC).", "r²SCAN single point with band energies (12 atoms, 48 k-points, bands at 49 k-points): 7 s on 16 vCPUs (Intel Xeon).", "r²SCAN single point with band energies (12 atoms, 48 k-points, bands at 8 k-points): 14 s on 4 vCPUs (Intel Xeon).", "r²SCAN+SOC single point with band energies, 5 runs (12 atoms, 48 k-points): from 12 s (bands at 6 k-points) to 61 s (bands at 62 k-points) on 16 vCPUs (AMD EPYC), summing to 2.4 min.", "Gaussian-process model of a hybrid's correction to the bands, 3 runs: 1 s each on 4 vCPUs (Intel Xeon), summing to 3 s.", "HSE06+SOC single point with band energies, 3 runs (12 atoms, 12 k-points, light settings): from 58 s (bands at 9 k-points) to 81 s (bands at 12 k-points) on 32 vCPUs (AMD EPYC), summing to 3.3 min.", "r²SCAN+SOC single point with band energies, 2 runs (12 atoms, 48 k-points, bands at 60 k-points): 66 to 74 s each on 16 vCPUs (Intel Xeon).", "BoltzTraP2, band interpolation and Boltzmann transport, 3 runs (12 atoms, 11 bands): from 16 s to 16 s (both of those: 242 irreducible k-points) on 4 vCPUs (AMD EPYC), summing to 48 s.", "BoltzTraP2, band interpolation and search for valleys (12 atoms, 11 bands, 128 irreducible k-points): 4 s on 4 vCPUs (AMD EPYC).", "Together these used 3.1 vCPU-hours."]}}